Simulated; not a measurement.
{"formula": "Mo4Al", "space_group": "I4/m", "property": "plasma frequency and Fermi velocity", "method": {"name": "r²SCAN", "program": "The DFT code and BoltzTraP2 26.3.1", "known_error": "In our tests on 28 metals, its plasma frequencies missed the measured ones by 13% in the median and were mostly too high, most of all in the magnets Fe and FeSn, at 1.7 and 2.6 times the measured."}, "notes": ["BoltzTraP2 interpolated the bands from 404 irreducible k-points. The sums over the Fermi surface are at 300 K, without spin–orbit coupling. The plasma frequency is Drude's, unscreened. All electrons are taken to have one mean free path λ, which isn't calculated. Correlations that make electrons heavier are left out."], "structure": {"cell": {"a": 6.98, "c": 3.163}, "sites": [["Mo", "8h", 0.193, 0.3899, 0], ["Al", "2a", 0, 0, 0]], "relaxed_in": "r²SCAN", "starting_structure": "a calculated one from the Alexandria database"}, "values": {"plasma_frequency_eV": 3.98, "rms_fermi_velocity_1e5_m_per_s": 4.16, "resistivity_times_mean_free_path_1e-16_ohm_m2": 13.9, "lowest_plasma_frequency_eV": 3.89, "highest_plasma_frequency_eV": 4.16, "resistivity_times_mean_free_path_along_best_axis_1e-16_ohm_m2": 13.6, "resistivity_times_mean_free_path_along_worst_axis_1e-16_ohm_m2": 14.1}, "ground_state": {"method": "r²SCAN", "program": "dft", "energy_above_hull_meV_per_atom": 83, "magnetic_order": "none"}, "notes_on_the_results": {"notes": ["The plasma frequency is 3.89 eV in the ab plane and 4.16 along c, with a root mean square of 3.98. On their own k-mesh, these sums have 0.54 states per eV and atom at the Fermi level.", "The resistivity times λ is 14.1 × 10⁻¹⁶ Ω m² in the ab plane and 13.6 along c, with a harmonic mean of 13.9."]}, "run_times": {"this_property": ["r²SCAN single point with band energies, 3 runs (5 atoms, 648 k-points): from 8 s (bands at 143 k-points) to 10 s (bands at 404 k-points) on 4 vCPUs (AMD EPYC), summing to 27 s.", "BoltzTraP2, band interpolation and Boltzmann transport, 2 runs (5 atoms, 4 bands): 4 s (143 irreducible k-points) and 5 s (404 irreducible k-points) on 4 vCPUs (AMD EPYC).", "Together these used 2.4 vCPU-minutes."]}}